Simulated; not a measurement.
{"material": "SrZr₀.₇₅Ti₀.₂₅O₃/Ba₀.₅Pb₀.₅HfO₃ on SrZr₀.₇₅Ti₀.₂₅O₃(001)", "family": "junctions of perovskite oxides", "design": {"substrate": "SrZr0.75Ti0.25O3", "face": "001", "first": "SrZr0.75Ti0.25O3", "second": "Ba0.5Pb0.5HfO3"}, "junction": "SrZr₀.₇₅Ti₀.₂₅O₃/Ba₀.₅Pb₀.₅HfO₃ on SrZr₀.₇₅Ti₀.₂₅O₃(001)", "structure": "perovskite", "substrate": "SrZr₀.₇₅Ti₀.₂₅O₃", "face": "(001)", "method": {"program": "dft", "version": "0.2.0 for most permittivities and relaxations of superlattices", "settings": "PAW at 520 eV. Each layer is relaxed in r²SCAN as a strained bulk crystal. Its band edges are those of a dielectric-dependent hybrid, which is PBE0 with its share of exact exchange set once to the inverse of the layer's electronic permittivity in r²SCAN. r²SCAN adds the shifts from a finer k-mesh and from spin–orbit coupling. The potentials at the atoms of an r²SCAN superlattice line up the two layers, whose middles are held while the interfaces relax, and the barriers are the mean of its two interfaces'."}, "check_against_measurements": {"summary": "The barrier for holes was compared with five measured junctions (Schafranek et al., 2011; Treske et al., 2015; Baniecki et al., 2017; Kim et al., 2019; Hoffmann et al., 2026), which are too few for a verdict. Two of the five are photoemission values that their authors think 0.3 and 0.4 eV too small, and two more junctions were left out since laboratories disagree. Its mean error was 0.58 eV in a value, more than the measured values' mean size of 0.34 eV, and 0.43 eV in a change between two junctions, which beats predicting no change (0.73 eV) only through one of the five. Two barriers calculated as 1.1 eV were measured as 0.16 and 0.30 eV, and one calculated as −0.54 eV as 0.15 eV. HSE06, which hadn't been chosen beforehand, did better on the same five, with 0.37 eV in a value and 0.16 eV in a change. The barrier for electrons did worse than predicting no change, with a mean error of 1.2 eV on six junctions, whose values were derived from valence offsets and gaps, or from tunnelling fits that their authors call underestimates (Kim et al., 2017 and 2019; Cho et al., 2021). Alloys and the gaps are unchecked.", "properties": {"barrier for holes": {"bar": "missed, with too few cases, an error in a change of 0.43 eV, against a bar of 0.35 and 0.73 for predicting no change, and an error in a value of 0.58 eV, against a bar of 0.17", "least_change_taken_as_resolved": "0.75 eV"}}, "failed": {"barrier for electrons": "an error in a change of 0.83 eV, against a bar of 0.13 and 0.27 for predicting no change"}}, "warnings": "An alloy is one small ordered cell, the interfaces are undoped, and the atoms don't vibrate. Whether a layer could be grown, or would relax its strain, separate or take another structure, is untested. Each bulk layer keeps a centre of inversion, so a ferroelectric is calculated unpolarised. The superlattice's free planes can polarise. In five junctions with a titanate, barring their moves in the plane changed the r²SCAN line-up by up to 0.05 eV. Relaxed in the DFT code's r²SCAN, eleven alloys' lattice constants lay from 0.1% below to 0.8% above the interpolated ones, so an alloy's strains can be out by that much. Two B cations in equal amounts are in rock-salt order, whose gap may be far from a random alloy's. The layers share an AO plane at one interface and a BO₂ plane at the other, and the barriers are the mean of the two. Those planes leave no charge even where the cations' valences differ, so any electron gas is left out.", "definitions": "The barrier for electrons is the second layer's conduction edge less the first's, and that for holes is the first's valence edge less the second's. Of the four methods, the last is the result, and the only one that the check against measurements speaks of. The substrate only sets the lattice in the plane. Strain is positive under tension, against a lattice that in an alloy is interpolated linearly between calculated ones.", "barriers_from_the_first_layer_into_the_second_eV": {"r²SCAN": {"electrons": 1.108, "holes": -0.347}, "HSE06": {"electrons": 0.86, "holes": -0.606}, "dielectric-dependent hybrid": {"electrons": 0.804, "holes": -0.707}, "that hybrid with spin–orbit coupling": {"electrons": 0.018, "holes": -0.711}}, "calculated_alignment": "between straddling and staggered, as one barrier is under 0.1 eV", "layers": [{"material": "SrZr₀.₇₅Ti₀.₂₅O₃", "is_an_ordered_model_of_an_alloy": true, "strains_along_the_cell_vectors_in_the_plane_percent": [0.0, 0.0], "principal_strains_in_the_plane_percent": [0.0, 0.0], "strain_along_the_growth_percent": 0.22, "mean_bonds_A": {"Zr–O": 2.091, "Ti–O": 1.988}, "mean_B_O_B_angles_degrees": {"in the plane": 159.2, "across the plane": 160.1}, "electronic_permittivity_r2scan": 4.54, "share_of_exact_exchange": 0.22, "orbitals_of_the_edges_r2scan": {"valence": {"O 2p": 0.988}, "conduction": {"O 2p": 0.02, "Zr 4d": 0.267, "Ti 3d": 0.71}}, "gap_eV": {"r²SCAN": 3.121, "HSE06": 4.24, "dielectric-dependent hybrid": 4.709, "that hybrid with spin–orbit coupling": 4.709}, "structure_before_relaxing_A": {"symbols": ["O", "O", "O", "O", "O", "O", "O", "O", "O", "O", "O", "O", "Zr", "Zr", "Zr", "Ti", "Sr", "Sr", "Sr", "Sr"], "cell": [[5.74, 0.0, 0.0], [0.0, 5.74, 0.0], [0.0, 0.0, 8.118]], "positions": [[1.2915, 1.5785, -0.20294], [4.1615, 1.2915, 0.20294], [1.5785, 4.4485, -0.20294], [4.4485, 4.1615, 0.20294], [0.287015, 0.0, 2.0295], [2.582985, 2.87, 2.0295], [1.2915, 1.5785, 4.26194], [4.1615, 1.2915, 3.85606], [1.5785, 4.4485, 4.26194], [4.4485, 4.1615, 3.85606], [-0.287015, 0.0, 6.0885], [3.157015, 2.87, 6.0885], [0.0, 0.0, 0.0], [2.87, 2.87, 0.0], [0.0, 0.0, 4.059], [2.87, 2.87, 4.059], [2.87, 0.0, 2.0295], [0.0, 2.87, 2.0295], [2.87, 0.0, 6.0885], [0.0, 2.87, 6.0885]]}, "structure_after_relaxing_A": {"symbols": ["O", "O", "O", "O", "O", "O", "O", "O", "O", "O", "O", "O", "Zr", "Zr", "Zr", "Ti", "Sr", "Sr", "Sr", "Sr"], "cell": [[5.74, 0.0, 0.0], [0.0, 5.74, 0.0], [0.004928, -0.007831, 8.13582]], "positions": [[1.168527, 1.702457, 7.86265], [4.029451, 1.162647, 0.252846], [1.715476, 4.569523, 7.882974], [4.576401, 4.029713, 0.273171], [0.368692, 0.081164, 2.043304], [2.538796, 2.919662, 2.109169], [1.389198, 1.566877, 4.318654], [4.17148, 1.378962, 3.830915], [1.573448, 4.353207, 4.304905], [4.35573, 4.165292, 3.817166], [5.376236, -0.088995, 6.092516], [3.206132, 2.812507, 6.026651], [-0.0, 0.0, 0.0], [2.87, 2.87, 0.0], [0.002464, -0.003915, 4.06791], [2.872464, 2.866085, 4.06791], [2.885727, -0.129159, 2.097821], [-0.011558, 2.75619, 2.10105], [2.8592, 0.121328, 6.038], [0.016486, 2.975979, 6.034771]]}}, {"material": "Ba₀.₅Pb₀.₅HfO₃", "is_an_ordered_model_of_an_alloy": true, "strains_along_the_cell_vectors_in_the_plane_percent": [-2.06, -2.06], "principal_strains_in_the_plane_percent": [-2.06, -2.06], "strain_along_the_growth_percent": 1.93, "mean_bonds_A": {"Hf–O": 2.076}, "mean_B_O_B_angles_degrees": {"in the plane": 161.3, "across the plane": 174.0}, "electronic_permittivity_r2scan": 5.06, "share_of_exact_exchange": 0.198, "orbitals_of_the_edges_r2scan": {"valence": {"O 2p": 0.786, "Pb 6s": 0.208}, "conduction": {"O 2s": 0.111, "O 2p": 0.089, "Hf 5s": 0.006, "Hf 6s": 0.008, "Hf 5d": 0.034, "Ba 5s": 0.007, "Ba 6s": 0.052, "Pb 6p": 0.691}}, "gap_eV": {"r²SCAN": 3.882, "HSE06": 4.493, "dielectric-dependent hybrid": 4.807, "that hybrid with spin–orbit coupling": 4.016}, "structure_before_relaxing_A": {"symbols": ["O", "O", "O", "O", "O", "O", "O", "O", "O", "O", "O", "O", "Hf", "Hf", "Hf", "Hf", "Ba", "Pb", "Ba", "Pb"], "cell": [[5.74, 0.0, 0.0], [0.0, 5.74, 0.0], [0.0, 0.0, 8.39239]], "positions": [[1.2915, 1.5785, -0.209828], [4.1615, 1.2915, 0.209828], [1.5785, 4.4485, -0.209828], [4.4485, 4.1615, 0.209828], [0.286976, 0.0, 2.098097], [2.583024, 2.87, 2.098097], [1.5785, 1.2915, 4.406022], [4.4485, 1.5785, 3.986367], [1.2915, 4.1615, 4.406022], [4.1615, 4.4485, 3.986367], [-0.286976, 0.0, 6.294292], [3.156976, 2.87, 6.294292], [0.0, 0.0, 0.0], [2.87, 2.87, 0.0], [0.0, 0.0, 4.196195], [2.87, 2.87, 4.196195], [2.87, 0.0, 2.098097], [0.0, 2.87, 2.098097], [2.87, 0.0, 6.294292], [0.0, 2.87, 6.294292]]}, "structure_after_relaxing_A": {"symbols": ["O", "O", "O", "O", "O", "O", "O", "O", "O", "O", "O", "O", "Hf", "Hf", "Hf", "Hf", "Ba", "Pb", "Ba", "Pb"], "cell": [[5.74, 0.0, 0.0], [0.0, 5.74, 0.0], [0.0, -0.024976, 8.448181]], "positions": [[1.19923, 1.647372, 8.388429], [4.074588, 1.206345, 0.04193], [1.665412, 4.508679, 8.406251], [4.54077, 4.067652, 0.059752], [0.066471, -0.006244, 2.112045], [2.715141, 2.863756, 2.112045], [1.665412, 1.193857, 4.266021], [4.54077, 1.65986, 4.164338], [1.19923, 4.055164, 4.283843], [4.074588, 4.521167, 4.18216], [5.673529, -0.018732, 6.336136], [3.024859, 2.851268, 6.336136], [0.0, -0.0, 0.0], [2.87, 2.87, -0.0], [0.0, -0.012488, 4.224091], [2.87, 2.857512, 4.224091], [2.883568, -0.006244, 2.112045], [0.108415, 2.863756, 2.112045], [2.856432, -0.018732, 6.336136], [-0.108415, 2.851268, 6.336136]]}}], "superlattice": {"thicknesses_A": {"Ba₀.₅Pb₀.₅HfO₃": 23.2, "SrZr₀.₇₅Ti₀.₂₅O₃": 26.4}, "atoms_held": [1, 3, 6, 8, 11, 14, 17, 20, 23, 26, 29, 31, 34, 36, 39, 42, 45, 48, 51, 53, 56, 59, 63, 66, 70, 73, 76, 79, 82, 85, 89, 92, 95, 98, 102, 105, 108, 111, 115, 118], "structure_before_relaxing_A": {"symbols": ["O", "O", "O", "O", "O", "O", "O", "O", "O", "O", "O", "O", "O", "O", "O", "O", "O", "O", "O", "O", "O", "O", "O", "O", "O", "O", "O", "O", "O", "O", "O", "O", "O", "Hf", "Hf", "Hf", "Hf", "Hf", "Hf", "Hf", "Hf", "Hf", "Hf", "Hf", "Ba", "Ba", "Ba", "Pb", "Pb", "Pb", "Ba", "Ba", "Pb", "Pb", "Pb", "O", "O", "O", "O", "O", "O", "O", "O", "O", "O", "O", "O", "O", "O", "O", "O", "O", "O", "O", "O", "O", "O", "O", "O", "O", "O", "O", "O", "O", "O", "O", "O", "O", "O", "O", "O", "O", "O", "O", "Zr", "Zr", "Zr", "Zr", "Zr", "Zr", "Zr", "Zr", "Zr", "Zr", "Ti", "Ti", "Ti", "Sr", "Sr", "Sr", "Sr", "Sr", "Sr", "Sr", "Sr", "Sr", "Sr", "Sr", "Sr", "Sr"], "cell": [[5.74, 0.0, 0.0], [0.0, 5.74, 0.0], [0.016016, -0.094135, 49.673913]], "positions": [[1.215246, 1.578213, 49.614161], [1.19923, 1.647372, 8.388429], [1.19923, 1.622396, 16.83661], [4.074588, 1.181369, 8.490111], [4.074588, 1.156393, 16.938292], [1.681428, 4.43952, 49.631983], [1.665412, 4.508679, 8.406251], [1.665412, 4.483703, 16.854432], [4.54077, 4.042676, 8.507933], [4.54077, 4.0177, 16.956114], [0.066471, 5.733756, 2.112045], [0.066471, 5.70878, 10.560226], [0.066471, 5.683804, 19.008407], [2.715141, 2.863756, 2.112045], [2.715141, 2.83878, 10.560226], [2.715141, 2.813804, 19.008407], [1.665412, 1.193857, 4.266021], [1.665412, 1.168881, 12.714202], [1.665412, 1.143905, 21.162383], [4.54077, 1.65986, 4.164338], [4.54077, 1.634884, 12.612519], [4.54077, 1.609908, 21.0607], [1.19923, 4.055164, 4.283843], [1.19923, 4.030188, 12.732024], [1.19923, 4.005212, 21.180205], [4.074588, 4.521167, 4.18216], [4.074588, 4.496191, 12.630341], [4.074588, 4.471215, 21.078522], [5.673529, 5.721268, 6.336136], [5.673529, 5.696292, 14.784317], [3.024859, 2.851268, 6.336136], [3.024859, 2.826292, 14.784317], [3.024859, 2.801316, 23.232498], [0.0, 0.0, -0.0], [5.74, 5.715024, 8.448181], [5.74, 5.690048, 16.896362], [2.87, 2.845024, 8.448181], [2.87, 2.820048, 16.896362], [5.74, 5.727512, 4.224091], [5.74, 5.702536, 12.672272], [5.74, 5.67756, 21.120453], [2.87, 2.857512, 4.224091], [2.87, 2.832536, 12.672272], [2.87, 2.80756, 21.120453], [2.883568, 5.733756, 2.112045], [2.883568, 5.70878, 10.560226], [2.883568, 5.683804, 19.008407], [0.108415, 2.863756, 2.112045], [0.108415, 2.83878, 10.560226], [0.108415, 2.813804, 19.008407], [2.856432, 5.721268, 6.336136], [2.856432, 5.696292, 14.784317], [5.631585, 2.851268, 6.336136], [5.631585, 2.826292, 14.784317], [5.631585, 2.801316, 23.232498], [1.164831, 1.639646, 24.993283], [1.169759, 1.631815, 33.129103], [1.174687, 1.623984, 41.264923], [4.030683, 1.092005, 25.519299], [4.035611, 1.084174, 33.655119], [4.040539, 1.076343, 41.790939], [4.029451, 1.162647, 0.252846], [1.71178, 4.506712, 25.013607], [1.716708, 4.498881, 33.149427], [1.721636, 4.49105, 41.285247], [4.577633, 3.959071, 25.539624], [4.582561, 3.95124, 33.675444], [4.587489, 3.943409, 41.811264], [4.576401, 4.029713, 0.273171], [0.369924, 0.010522, 27.309757], [0.374852, 0.002691, 35.445577], [0.37978, -0.00514, 43.581397], [2.540028, 2.84902, 27.375622], [2.544956, 2.841189, 35.511442], [2.549884, 2.833358, 43.647262], [1.39043, 1.496235, 29.585107], [1.395358, 1.488404, 37.720927], [1.400286, 1.480573, 45.856747], [4.172712, 1.30832, 29.097368], [4.17764, 1.300489, 37.233188], [4.182568, 1.292658, 45.369008], [1.57468, 4.282565, 29.571358], [1.579608, 4.274734, 37.707178], [1.584536, 4.266903, 45.842998], [4.356962, 4.09465, 29.083619], [4.36189, 4.086819, 37.219439], [4.366818, 4.078988, 45.355259], [5.37254, 5.588194, 23.223149], [5.377468, 5.580363, 31.358969], [5.382396, 5.572532, 39.494789], [5.387324, 5.564701, 47.630609], [3.207364, 2.741865, 31.293104], [3.212292, 2.734034, 39.428924], [3.21722, 2.726203, 47.564744], [5.741232, 5.669358, 25.266453], [5.74616, 5.661527, 33.402273], [5.751088, 5.653696, 41.538093], [2.871232, 2.799358, 25.266453], [2.87616, 2.791527, 33.402273], [2.881088, 2.783696, 41.538093], [2.87, 2.87, -0.0], [5.743696, 5.665443, 29.334363], [5.748624, 5.657612, 37.470183], [5.753552, 5.649781, 45.606003], [2.873696, 2.795443, 29.334363], [2.878624, 2.787612, 37.470183], [2.883552, 2.779781, 45.606003], [2.886959, 5.540199, 27.364274], [2.891887, 5.532368, 35.500094], [2.896815, 5.524537, 43.635914], [5.729674, 2.685548, 27.367503], [5.734602, 2.677717, 35.503323], [5.73953, 2.669886, 43.639143], [2.855504, 0.058517, 23.168633], [2.860432, 0.050686, 31.304453], [2.86536, 0.042855, 39.440273], [2.870288, 0.035024, 47.576093], [0.017718, 2.905337, 31.301224], [0.022646, 2.897506, 39.437044], [0.027574, 2.889675, 47.572864]]}, "structure_after_relaxing_A": {"symbols": ["O", "O", "O", "O", "O", "O", "O", "O", "O", "O", "O", "O", "O", "O", "O", "O", "O", "O", "O", "O", "O", "O", "O", "O", "O", "O", "O", "O", "O", "O", "O", "O", "O", "Hf", "Hf", "Hf", "Hf", "Hf", "Hf", "Hf", "Hf", "Hf", "Hf", "Hf", "Ba", "Ba", "Ba", "Pb", "Pb", "Pb", "Ba", "Ba", "Pb", "Pb", "Pb", "O", "O", "O", "O", "O", "O", "O", "O", "O", "O", "O", "O", "O", "O", "O", "O", "O", "O", "O", "O", "O", "O", "O", "O", "O", "O", "O", "O", "O", "O", "O", "O", "O", "O", "O", "O", "O", "O", "O", "Zr", "Zr", "Zr", "Zr", "Zr", "Zr", "Zr", "Zr", "Zr", "Zr", "Ti", "Ti", "Ti", "Sr", "Sr", "Sr", "Sr", "Sr", "Sr", "Sr", "Sr", "Sr", "Sr", "Sr", "Sr", "Sr"], "cell": [[5.74, 0.0, 0.0], [0.0, 5.74, 0.0], [0.016016, -0.094135, 49.673913]], "positions": [[1.222842, 1.573929, 49.482593], [1.19923, 1.647372, 8.388429], [1.215467, 1.607327, 16.842214], [4.074588, 1.181369, 8.490111], [4.085903, 1.162288, 16.958202], [1.707188, 4.471158, 49.431132], [1.665412, 4.508679, 8.406251], [1.665958, 4.48034, 16.829234], [4.54077, 4.042676, 8.507933], [4.545196, 4.015436, 16.930539], [0.134476, 5.597081, 2.118923], [0.066471, 5.70878, 10.560226], [0.083015, 5.554796, 19.000333], [2.638886, 2.915092, 2.107887], [2.715141, 2.83878, 10.560226], [2.6965, 2.858079, 19.006498], [1.654651, 1.189512, 4.271096], [1.665412, 1.168881, 12.714202], [1.688764, 1.132065, 21.231503], [4.498505, 1.619056, 4.124322], [4.54077, 1.634884, 12.612519], [4.56224, 1.637418, 20.882372], [1.193425, 4.053188, 4.355048], [1.19923, 4.030188, 12.732024], [1.228451, 4.042142, 21.241321], [4.086249, 4.496393, 4.165688], [4.074588, 4.496191, 12.630341], [4.044441, 4.515644, 21.139532], [5.659132, 5.747067, 6.339719], [5.673529, 5.696292, 14.784317], [3.034704, 2.841489, 6.33584], [3.024859, 2.826292, 14.784317], [3.131356, 2.664695, 23.199416], [0.003422, 0.023571, 0.010672], [5.74, 5.715024, 8.448181], [5.743054, 5.69649, 16.886665], [2.87, 2.845024, 8.448181], [2.867976, 2.826261, 16.897811], [5.739634, 5.735162, 4.236329], [5.74, 5.702536, 12.672272], [5.736835, 5.687333, 21.101944], [2.854944, 2.856563, 4.217436], [2.87, 2.832536, 12.672272], [2.885332, 2.815393, 21.122093], [2.885908, 5.74451, 2.108283], [2.883568, 5.70878, 10.560226], [2.882979, 5.706121, 19.020068], [0.086755, 2.998953, 2.133056], [0.108415, 2.83878, 10.560226], [0.096801, 2.918134, 18.975535], [2.856391, 5.714241, 6.329713], [2.856432, 5.696292, 14.784317], [5.6275, 2.834096, 6.347024], [5.631585, 2.826292, 14.784317], [5.663541, 2.683, 23.187008], [1.10342, 1.688719, 25.155601], [1.169759, 1.631815, 33.129103], [1.175569, 1.625397, 41.262618], [4.015571, 1.078559, 25.523458], [4.035611, 1.084174, 33.655119], [4.03722, 1.072675, 41.7836], [4.049065, 1.164804, 0.0678], [1.756754, 4.554453, 25.063111], [1.716708, 4.498881, 33.149427], [1.724158, 4.492613, 41.290187], [4.565535, 3.963632, 25.485056], [4.582561, 3.95124, 33.675444], [4.592053, 3.940892, 41.811791], [4.61476, 4.015936, 0.149422], [0.333491, -0.041038, 27.307306], [0.374852, 0.002691, 35.445577], [0.375181, 0.007098, 43.58181], [2.560571, 2.864557, 27.394506], [2.544956, 2.841189, 35.511442], [2.56037, 2.823703, 43.642347], [1.390389, 1.486346, 29.570987], [1.395358, 1.488404, 37.720927], [1.410354, 1.47764, 45.848932], [4.174398, 1.307357, 29.104635], [4.17764, 1.300489, 37.233188], [4.188079, 1.2981, 45.389561], [1.570531, 4.275077, 29.586136], [1.579608, 4.274734, 37.707178], [1.578927, 4.260211, 45.810327], [4.349958, 4.090491, 29.108982], [4.36189, 4.086819, 37.219439], [4.363223, 4.090854, 45.36545], [5.498673, 5.869621, 23.174828], [5.375786, 5.581106, 31.361993], [5.382396, 5.572532, 39.494789], [5.457794, 5.569514, 47.644914], [3.204354, 2.732319, 31.299038], [3.212292, 2.734034, 39.428924], [3.17706, 2.762796, 47.550195], [5.748041, 5.636979, 25.254318], [5.74616, 5.661527, 33.402273], [5.751252, 5.656344, 41.539886], [2.844871, 2.776623, 25.30702], [2.87616, 2.791527, 33.402273], [2.883975, 2.784902, 41.532676], [2.901094, 2.892763, -0.041406], [5.739283, 5.664447, 29.337199], [5.748624, 5.657612, 37.470183], [5.758582, 5.645218, 45.611596], [2.877276, 2.802159, 29.351107], [2.878624, 2.787612, 37.470183], [2.875201, 2.776248, 45.59069], [2.873044, 5.544777, 27.374511], [2.891887, 5.532368, 35.500094], [2.896302, 5.532079, 43.637109], [5.721196, 2.679564, 27.367166], [5.734602, 2.677717, 35.503323], [5.742439, 2.675153, 43.648157], [2.894733, -0.040675, 23.169098], [2.860187, 0.051248, 31.306575], [2.86536, 0.042855, 39.440273], [2.891892, 0.01433, 47.565002], [0.016952, 2.902685, 31.301615], [0.022646, 2.897506, 39.437044], [0.03176, 2.879145, 47.600905]]}}, "run_times": ["r²SCAN relaxation of a strained layer in the DFT code, 4 runs (20 atoms): 46 to 117 s each on 16 vCPUs (AMD EPYC, Intel Xeon).", "r²SCAN bands and permittivity of a strained layer in the DFT code, 2 runs (20 atoms): 99 to 182 s each on 16 vCPUs (AMD EPYC).", "r²SCAN, HSE06, dielectric-dependent hybrid and spin–orbit levels of a strained layer in the DFT code, 2 runs (20 atoms): 272 to 317 s each on 16 vCPUs (AMD EPYC, Intel Xeon).", "r²SCAN relaxation of the superlattice (120 atoms): 355 s on 16 vCPUs (AMD EPYC)."]}